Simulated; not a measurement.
{"title": "Be in place of Al, by its depth in AlSb(110)", "sort": "surface segregation", "process": "epitaxy on AlSb from the vapour, or its doping, pretreatment or contamination", "equation": "Be (deep) + Al (shallow) → Be (shallow) + Al (deep)", "surface": "AlSb(110): unreconstructed, and the face of cleavage rather than the usual one of growth. It is clean.", "series": [{"series": "surface segregation, as the crystal changes (dopant: Be; its sublattice: cation sites; face: (110); cover: none)", "what_changes": "the crystal", "here": "AlSb"}, {"series": "surface segregation, as the dopant changes (its sublattice: cation sites; crystal: AlSb; face: (110); cover: none)", "what_changes": "the dopant", "here": "Be"}], "method": {"slab": "The slab has 9 atomic layers, and was built at the bulk's r²SCAN+rVV10 lattice constants. Its lowest layer is held, as is the underside's ending of H. The top's reconstruction and cover were chosen, and weren't tested against others. The dopant was relaxed from the lattice's sites. No other form, such as an interstitial, was searched for. For this record DFT relaxed all but the 24 held atoms of the slab's 120 (Al₅₃BeSb₅₄H₁₂), in a periodic cell of 13.06 by 12.32 Å at 90° (1.61 nm²) that is 32.5 Å high.", "dft": "Plane-wave PAW DFT in our DFT code, with a cutoff of 510 eV (around which the plane waves fade out), a 2×2 mesh of k-points shifted from Γ by 0.5 and 0.5 of a step, Gaussian smearing of 0.02 eV and a dipole correction. Structures were converged on r²SCAN+rVV10's own forces, to 0.03 eV/Å unless a doubt says otherwise, by our optimiser, in which a learned potential only chooses the next point. Each energy is then a single point with a search for lower electronic states, magnetic ones included. The values in HSE06-D3(BJ), rev-vdW-DF2 and RPBE are such single points on r²SCAN+rVV10's structures, and not those methods' own minima or saddles. RPBE has no dispersion term, so can put a state that dispersion binds, as it does a large adsorbed molecule, far too high.", "search": "Each slab was relaxed by DFT from the built lattice, with no search for rebuilt forms, so a lower form may exist.", "warnings": "The optimiser's points go through the program's interface for dynamics, which can warn of a trajectory's energy whenever the search jumps to an unrelated structure. A real change of electronic state at a given structure shows against its single point, and is then listed as a doubt."}, "known_errors": ["This sort of step missed our check against measurements. Against 6 measured segregation enthalpies on Si(001) and Ge(001), r²SCAN+rVV10 was off by 0.29 eV on average (53% of their mean size), and too low in 4. On the same structures the error was 0.30 eV (53%) in HSE06-D3(BJ), 0.26 eV (47%) in rev-vdW-DF2, 0.28 eV (51%) in RPBE. Of 9 differences over 0.3 eV between those cases, r²SCAN+rVV10 had the right sign in 8, and was off by 0.39 eV (72%) on average. The references are all one laboratory's, from growth that may not have reached equilibrium, and no compound was checked.", "On our structures, mostly of non-metals, VASP's single points repeated 133 of r²SCAN+rVV10's barriers to 0.008 eV on average (1% of their mean size), and 159 reaction energies to 0.012 eV (1%). A finer k-mesh moved such values by under 0.01 eV on average (under 1%), and by 0.17 eV at most.", "Segregation energies can depend more on the k-mesh than that average, where the dopant gives a carrier. A dopant can also give its carrier to the surface's own states, and its energy then needn't have levelled off by the deep reference's layer.", "Energies are electronic ones, extrapolated to no smearing, with no zero-point, thermal or entropy terms and no spin–orbit coupling. They hold for this slab and coverage, and the slab's size wasn't varied for this case."], "doubts": ["Some of these results are doubtful; see the notes after them."], "values": [{"quantity": "segregation energy to the top atomic layer", "definition": "The neutral slab's energy with the Be atom there, less that with it in the sixth atomic layer, so it's negative where the shallower site is favoured. There is one Be atom to 161 Å² of the face, so neither state is the dilute bulk's. A state whose carrier was spread out was also relaxed from the structure and moments of one in which it's trapped.", "eV": {"r²SCAN+rVV10": -0.16, "HSE06-D3(BJ)": -0.3, "rev-vdW-DF2": 0.09, "RPBE": 0.08}, "agreement": "The slab's 3 methods with dispersion disagree on the sign, and span 0.39 eV, or 244% of r²SCAN+rVV10's value. RPBE, without dispersion, has the opposite sign to r²SCAN+rVV10."}, {"quantity": "segregation energy to the second atomic layer", "definition": "As for the value before, at this site.", "eV": {"r²SCAN+rVV10": 0.04, "HSE06-D3(BJ)": -0.17, "rev-vdW-DF2": 0.2, "RPBE": 0.24}, "agreement": "The slab's 3 methods with dispersion disagree on the sign, and span 0.37 eV. RPBE, without dispersion, has the same sign as r²SCAN+rVV10."}, {"quantity": "segregation energy to the third atomic layer", "definition": "As for the value before, at this site.", "eV": {"r²SCAN+rVV10": -0.01, "HSE06-D3(BJ)": -0.04, "rev-vdW-DF2": 0.01, "RPBE": 0.02}, "agreement": "The slab's 3 methods with dispersion lie on both sides of zero, and span 0.05 eV."}, {"quantity": "segregation energy to the fourth atomic layer", "definition": "As for the value before, at this site.", "eV": {"r²SCAN+rVV10": -0.01, "HSE06-D3(BJ)": -0.02, "rev-vdW-DF2": -0.01, "RPBE": 0.0}, "agreement": "The slab's 3 methods with dispersion agree on the sign, and span 0.01 eV."}], "notes": ["HSE06-D3(BJ)'s values are less sure, since the program warned of the state “Be in the third atomic layer”, the state “Be in the fourth atomic layer” and the state “Be in the sixth atomic layer” (gap may close).", "In HSE06-D3(BJ) the atoms' moments differ much from r²SCAN+rVV10's in the state “Be in the fourth atomic layer” and the state “Be in the sixth atomic layer”."], "states": {"about": "All of these are r²SCAN+rVV10's, unless a key names another method. An atom's number is its place in the cell, and a bonded neighbour is any atom within about 1.3 times the sum of the covalent radii, which at a saddle can be a mere contact. Atoms' moments are Hirshfeld's. A slab's gap and edges are those of the whole thin slab at its k-points, surface states and underside included, so they aren't the material's own. Those points omit Γ, so they can overstate even the slab's gap, and serve only to compare states. The dipole is the whole cell's, and is positive where its positive end is on top.", "each": [{"state": "Be in the top atomic layer", "formula": "Al₅₃BeSb₅₄H₁₂", "forms_relaxed_by_dft": 1, "bonded_neighbours_Å": {"Be8": "Sb4 2.40, Sb20 2.42, Sb5 2.46"}, "bader_charges_e": {"Be8": 1.47}, "moments_muB": {"cell": 1.0, "Sb5": 0.58}, "gap_eV": {"r²SCAN+rVV10": 0.5, "HSE06-D3(BJ)": 0.79}, "band_edges_from_the_vacuum_eV": {"r²SCAN+rVV10": {"highest_filled": -5.2, "lowest_empty": -4.7}, "HSE06-D3(BJ)": {"highest_filled": -5.33, "lowest_empty": -4.54}}, "dipole_e_Å": 0.14, "positions_Å": "Sb4 2.28 4.43 25.07; Sb5 6.39 4.78 24.64; Be8 4.14 5.71 24.25; Sb20 4.35 7.55 22.70"}, {"state": "Be in the second atomic layer", "formula": "Al₅₃BeSb₅₄H₁₂", "forms_relaxed_by_dft": 1, "bonded_neighbours_Å": {"Be16": "Sb4 2.45, Sb14 2.46, Sb13 2.46, Sb28 2.53"}, "bader_charges_e": {"Be16": 1.47}, "moments_muB": {"cell": 1.0, "Sb4": 0.55}, "gap_eV": {"r²SCAN+rVV10": 0.41, "HSE06-D3(BJ)": 0.7}, "band_edges_from_the_vacuum_eV": {"r²SCAN+rVV10": {"highest_filled": -5.1, "lowest_empty": -4.68}, "HSE06-D3(BJ)": {"highest_filled": -5.22, "lowest_empty": -4.52}}, "dipole_e_Å": 0.24, "positions_Å": "Sb4 2.18 4.46 24.42; Sb13 0.11 1.55 22.59; Sb14 4.24 1.55 22.59; Be16 2.18 2.88 22.55; Sb28 2.18 4.46 20.58"}, {"state": "Be in the third atomic layer", "formula": "Al₅₃BeSb₅₄H₁₂", "forms_relaxed_by_dft": 2, "bonded_neighbours_Å": {"Be32": "Sb44 2.48, Sb20 2.48, Sb29 2.50, Sb28 2.50"}, "bader_charges_e": {"Be32": 1.47}, "moments_muB": {"cell": 0.58}, "gap_eV": {"r²SCAN+rVV10": 0.02, "HSE06-D3(BJ)": 0.08}, "dipole_e_Å": 0.02, "positions_Å": "Sb20 4.36 7.61 22.40; Sb28 2.32 4.66 20.45; Sb29 6.40 4.66 20.46; Be32 4.36 6.11 20.43; Sb44 4.36 7.53 18.40"}, {"state": "Be in the fourth atomic layer", "formula": "Al₅₃BeSb₅₄H₁₂", "forms_relaxed_by_dft": 2, "bonded_neighbours_Å": {"Be40": "Sb28 2.48, Sb38 2.49, Sb37 2.49, Sb52 2.49"}, "bader_charges_e": {"Be40": 1.48}, "gap_eV": {"r²SCAN+rVV10": 0.0, "HSE06-D3(BJ)": 0.06}, "dipole_e_Å": 0.09, "positions_Å": "Sb28 2.18 4.45 20.31; Sb37 0.15 1.59 18.25; Sb38 4.22 1.59 18.25; Be40 2.19 3.02 18.28; Sb52 2.18 4.44 16.23"}, {"state": "Be in the sixth atomic layer", "formula": "Al₅₃BeSb₅₄H₁₂", "forms_relaxed_by_dft": 2, "bonded_neighbours_Å": {"Be64": "Sb52 2.48, Sb62 2.49, Sb76 2.49, Sb61 2.50"}, "bader_charges_e": {"Be64": 1.48}, "gap_eV": {"r²SCAN+rVV10": 0.0, "HSE06-D3(BJ)": 0.06}, "dipole_e_Å": 0.25, "positions_Å": "Sb52 2.18 4.45 15.93; Sb61 0.14 1.58 13.91; Sb62 4.21 1.57 13.91; Be64 2.18 3.01 13.90; Sb76 2.18 4.43 11.85"}]}, "notes_on_the_results": {"doubts": ["In the deep reference the dopant's carrier is spread out, while with the dopant in some shallower sites it's trapped on one other atom. Those values include that trapping, which a hybrid tends to favour."]}, "run_times": ["r²SCAN+rVV10 relaxation in our DFT code, with the learned potential PET-MAD choosing the steps, 8 runs (120 atoms): 317 to 1,149 s each on 32 vCPUs (AMD EPYC, Intel Xeon).", "r²SCAN+rVV10 single point in our DFT code, with a search for lower electronic states, 8 runs (120 atoms): 167 to 718 s each on 32 vCPUs (AMD EPYC, Intel Xeon).", "rev-vdW-DF2 single point in our DFT code, with a search for lower electronic states, 5 runs (120 atoms): 96 to 209 s each on 32 vCPUs (AMD EPYC, Intel Xeon).", "RPBE single point in our DFT code, with a search for lower electronic states, 5 runs (120 atoms): 83 to 305 s each on 32 vCPUs (AMD EPYC, Intel Xeon).", "HSE06-D3(BJ) single point in our DFT code, with a search for lower electronic states, 5 runs (120 atoms): 31 to 44 s each on one H100."]}